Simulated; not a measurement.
{"formula": "PrP5O14", "space_group": "P2_1/c", "property": "refractive index and optical absorption", "method": {"name": "r²SCAN by independent particles, moved to HSE06's gap, without excitons, local fields, phonons or spin–orbit coupling", "program": "our DFT code", "known_error": "We have no test with 4f electrons held in the core, and in our tests on 54 other crystals with direct gaps over 1.2 eV, it missed the refractive index measured below the gap by 3% on average."}, "notes": ["The 4f electrons of Pr are held in the core, so every transition from or to them is missing, and the real crystal can absorb light below these onsets.", "The onsets share the error of HSE06's gap. In our tests on 19 crystals other than halides to which it gave over 6 eV, HSE06 missed the measured gap, mostly an edge of absorption, by 0.65 eV on average, and was usually too narrow.", "The remaining notes are on the crystal's structure and ground state.", "Pr is calculated as trivalent, with its 4f electrons held in the core, so their moment and levels are left out. Its PAW file is pslibrary's, regenerated with an added f projector that was set by agreement with VASP.", "Pr's filled 4f level can really lie above the anions' bands, and narrow the gap greatly.", "The gap in r²SCAN is usually too narrow, unless a real 4f level lies inside it."], "structure": {"cell": {"a": 8.811, "b": 9.082, "c": 13.104, "beta": 90.66}, "sites": [["Pr", "4e", 0.2232, 0.1905, 0.0016], ["P", "4e", 0.0101, 0.5077, 0.7058], ["P", "4e", 0.1865, 0.747, 0.4998], ["P", "4e", 0.2527, 0.5479, 0.1643], ["P", "4e", 0.276, 0.552, 0.8372], ["P", "4e", 0.4921, 0.0026, 0.8241], ["O", "4e", 0.0338, 0.6854, 0.9925], ["O", "4e", 0.083, 0.1189, 0.8482], ["O", "4e", 0.087, 0.114, 0.1528], ["O", "4e", 0.088, 0.5673, 0.205], ["O", "4e", 0.1325, 0.5995, 0.7731], ["O", "4e", 0.2104, 0.5863, 0.4983], ["O", "4e", 0.2685, 0.0944, 0.3836], ["O", "4e", 0.2815, 0.0891, 0.6088], ["O", "4e", 0.2749, 0.6924, 0.1008], ["O", "4e", 0.2962, 0.6832, 0.9136], ["O", "4e", 0.3605, 0.5794, 0.2572], ["O", "4e", 0.4141, 0.5815, 0.7664], ["O", "4e", 0.4171, 0.115, 0.1275], ["O", "4e", 0.4236, 0.1223, 0.8842]], "relaxed_in": "r²SCAN", "starting_structure": "a calculated one from the Materials Project"}, "values": {"refractive_index_at_long_wavelengths": 1.6, "electronic_permittivity": 2.57, "refractive_index_at_589_nm": 1.61, "refractive_index_at_589_nm_by_polarisation": {"at 35° from c": 1.61, "at 34° from a": 1.61, "along b": 1.63}, "birefringence_at_long_wavelengths": 0.022, "birefringence_at_589_nm": 0.022, "abbe_number": 79, "onset_of_direct_absorption_at_1_per_μm_eV": 8.08, "onset_above_band_gap_eV": 0.54, "onset_of_direct_absorption_at_10_per_μm_eV": 8.54, "direct_absorption_at_589_nm_per_μm": 0, "efficiency_of_an_ideal_solar_cell_0.5_μm_thick_by_direct_absorption_percent": 0.0}, "measured": ["Measured: refractive index 1.65 (monoclinic I)."], "ground_state": {"method": "r²SCAN", "program": "our DFT code", "energy_above_hull_meV_per_atom": 0, "magnetic_order_without_4f_moments": "none"}, "notes_on_the_results": {"notes": ["Every transition is moved up by 1.20 eV, which makes the least direct gap 7.53 eV, as in HSE06. That is also its band gap.", "The transition across r²SCAN's least direct gap, at Γ, is forbidden or nearly so: its Kane energy 2|p|²/m is under 0.01 eV. The first transition at that point whose mean Kane energy is 1 eV or more lies 0.85 eV higher.", "Direct absorption that is under 1 per μm, but can still matter in a thick piece, begins at the least direct gap of 7.53 eV.", "Some polarisation reaches 1 per μm at 8.04 eV, and at 8.21 eV all of them do, a spread of 0.17 eV. The first polarisation lies at 6° from a and the last nearly perpendicular to the ab plane, 88° apart.", "Up to 15 eV, the mean ε₂, smoothed by 0.1 eV, has a peak of 3.3 at 10.8 eV."]}, "run_times": {"this_property": ["Our DFT code, HSE06 single point with band energies (80 atoms, 6 k-points, bands at 6 k-points): 9.1 min on 32 vCPUs (AMD EPYC).", "Our DFT code, r²SCAN single point with independent-particle optics (80 atoms, 24 k-points, 12-point k-mesh for the optics, 503 bands, k·p interpolation between the k-points): 1.7 min on 16 vCPUs (AMD EPYC).", "Our DFT code, r²SCAN single point with independent-particle optics (80 atoms, 24 k-points, 1 k-point for the optics, 178 empty bands): 58 s on 16 vCPUs (AMD EPYC).", "Together these used 5.5 vCPU-hours."]}}